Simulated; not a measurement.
{"formula": "La2FeRhSi2", "space_group": "P-4m2", "property": "magnetic ordering temperature, exchange couplings and magnons", "method": {"name": "r²SCAN linear response, with a classical Monte Carlo", "program": "The DFT code and UppASD 6.0.2"}, "notes": ["These values belong to the calculated collinear order, which may well not be the real one, and another order would have others.", "The spins are turned slightly, with all the electrons free to relax, and the energy is mapped on E = −Σ J e·e over pairs of unit vectors, so a positive J favours parallel spins.", "The Curie–Weiss temperature is much rougher than an ordering temperature, and can have the wrong sign where couplings compete.", "A coupling's neighbours are the number of such pairs that an atom of its first site has, on average.", "The remaining notes are on the crystal's structure and ground state.", "r²SCAN puts the magnetic metals Cr, Fe and Co too low in energy beside many of their compounds, so one that has been made can seem unstable, most of all where that element is among its competing phases.", "r²SCAN can give a metal moments that are too large, or that the real one lacks, and can choose the wrong order."], "caution": "Some of these results are doubtful; see the notes after them.", "values": {"neel_temperature_K": 454, "mean_field_temperature_K": 646, "curie_weiss_temperature_K": -321, "model_keeps_the_order": true, "magnon_bandwidth_meV": 185, "fastest_magnon_speed_km_per_s": 80, "slowest_magnon_speed_km_per_s": 43, "mean_spins_with_what_they_induce_μB": {"Fe": 1.97}, "chief_couplings": [{"pair": "Fe–Fe", "distance_Å": 4.24, "neighbours": 4, "spins": "opposed", "J_meV": -30.9}, {"pair": "Fe–Fe", "distance_Å": 6.0, "neighbours": 4, "spins": "parallel", "J_meV": 4.8}, {"pair": "Fe–Fe", "distance_Å": 7.01, "neighbours": 2, "spins": "parallel", "J_meV": 3.8}, {"pair": "Fe–Fe", "distance_Å": 8.49, "neighbours": 4, "spins": "parallel", "J_meV": 1.3}]}, "structure": {"cell": {"a": 4.243, "c": 7.01}, "sites": [["La", "2g", 0, 0.5, 0.3178], ["Fe", "1a", 0, 0, 0], ["Rh", "1b", 0.5, 0.5, 0], ["Si", "2g", 0, 0.5, 0.8296]], "relaxed_in": "r²SCAN", "starting_structure": "a calculated one, made by putting other elements into a structure from the Materials Project or the Crystallography Open Database and relaxing it with the learned potential PET-OMat"}, "ground_state": {"method": "r²SCAN", "program": "dft", "energy_above_hull_meV_per_atom": 74, "magnetic_order": "antiferromagnetic"}, "notes_on_the_results": {"notes": ["The state that began with all its spins parallel has lost its moments, and lies 21 meV per spin above this order in r²SCAN, which is far less than parallel spins do in the model. So its spins don't follow the model, and none of these values can be relied on.", "In this calculation it is a metal.", "All of one atom's couplings add up to: Fe +167 meV. In such a sum each counts as positive where it favours this order. The model fades them out between 12 and 24 Å, and each sum is of the faded ones, though the chief couplings are given whole. In the model, parallel spins lie 125 meV per spin above this order, with the structure held.", "In the model this order is stable against every small turn, so no spiral, canting or other order lies lower.", "The magnons are from linear spin-wave theory without anisotropy. The higher magnons would be broadened by the electrons' spin flips.", "The response is on a k-mesh of 384 points, with a smearing of 0.1 eV.", "A metal's distant couplings converge slowly. In our test on 142 metals of up to 16 atoms, by the force theorem, a k-mesh 1.5 times as fine, with the couplings faded out by 36 Å, changed the mean-field temperature by a median 1%. It changed those stiffnesses and magnon speeds that we would give as values by a median 3%, and one in ten by over 14%, and it reversed the order's stability against small turns in 9 of the metals."]}, "run_times": {"this_property": ["r²SCAN single point (12 atoms, 64 k-points, spin-polarised, light settings): 19 s on 4 vCPUs (AMD EPYC).", "r²SCAN single point with exchange couplings (12 atoms, 384 k-points, spin-polarised): 12 min on 16 vCPUs (Intel Xeon).", "UppASD, classical Heisenberg Monte Carlo temperature scan with the model's ground state and spin waves (2 spins and 470 couplings per cell, supercells of some thousands of spins): 5.0 min on 2 vCPUs (AMD EPYC).", "Together these used 3.3 vCPU-hours."]}}